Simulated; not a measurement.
{"reaction": "WOCl4(PH3) → WOCl4 + PH3", "what": "Loss of PH3 from tetrachlorooxo(phosphine)tungsten as a neutral molecule, in the gas", "ligands": {"PH3": "phosphine"}, "about": "Each species is calculated as one uncharged molecule in vacuum, in its lowest form found, whatever its form in a real solid, liquid or vapour. Molecules are chosen to fill series, and some have never been made.", "series": ["Loss of L from WOCl4L as a neutral molecule, in the gas"], "method": {"program": "The DFT code, in Gaussian basis sets, with all electrons and scalar relativity (X2C).", "structures": "Shapes, conformers and spins were searched with the learned potential OrbMol-v2. The lowest few of each spin were then relaxed in PBE0-D3(BJ), which also gave the harmonic vibrations. That used x2c-TZVPPall on C and H, and the energies' basis on other atoms.", "energies": "Single points on those structures, each with a search for lower electronic states, in x2c-TZVPPall (quadruple zeta from K on) with added diffuse functions, and with no counterpoise correction. Open shells are unrestricted, and so is a singlet where that lowers it. Each species has the spin that is lowest in ωB97M-V, which is the main method. ωB97M(2) is a double hybrid.", "CCSD(T)": "On restricted Hartree–Fock orbitals, in x2c-TZVPPall, plus MP2's change on going to x2c-QZVPPall with added diffuse functions. Hf to Hg instead have cc-pwCVTZ-PP and cc-pwCVQZ-PP, with core potentials. The valence is correlated, with any shells just under it, and the rest is frozen. It isn't extrapolated to a complete basis.", "thermal_terms": "An ideal gas at 1 bar, of rigid rotors with PBE0-D3(BJ)'s unscaled harmonic vibrations. The entropy of modes under about 100 cm⁻¹ is damped by Grimme's formula. Only one conformer counts, so entropies and free energies of floppy molecules are rough. All the methods share these terms, and the spin–orbit shift.", "charges_and_bond_orders": "Intrinsic charges and spin populations come from the DFT code's own form of intrinsic atomic orbitals, and bond orders are Wiberg–Mayer indices in similar orbitals.", "spin_orbit_coupling": "Its shift is that of self-consistent two-component PBE0, in a triple-zeta basis with spin–orbit core potentials on heavy atoms. A light degenerate radical has its first-order lowering instead, and a free F, Cl or Br atom has its hydride's shift plus that lowering (an atom's from the DFT code's built-in PBE atom)."}, "check_against_measurements": "On 25 measured binding enthalpies of neutral ligands (mostly CO on transition metals, and amines and ethers on group 13), ωB97M-V is off by a mean of 13 kJ/mol (12%), and misses the marks that were set beforehand. Its changes between like molecules are 52% off, and 23 of the 27 clear ones have the right sign. The other methods' mean errors are PBE0-D3(BJ) 14% (a miss), r²SCAN-D4 17% (a miss), ωB97M(2) 27% (a miss), CCSD(T) 9.9% on 18. CCSD(T)'s leaves out 2 cases with a free Cu atom or opposed spins, withheld by a rule made after this check showed that such values can be far off.", "check_of_the_search": "Of 139 random reactions that were searched again, with 2.5 times the effort and other random starts, 0 of 263 species and 2 of 32 saddles came out over 4 kJ/mol lower. The largest fall in a barrier was 41 kJ/mol (13%). The reaction enthalpies moved by a mean of 0.1 kJ/mol (0.04%). That leaves out 1 whose repeat hadn't ended.", "products_less_reactants": {"enthalpy_at_298_K_kJ_per_mol": {"ωB97M-V": 40.6, "PBE0-D3(BJ)": 46.3, "r²SCAN-D4": 38.5, "ωB97M(2)": 46.8, "CCSD(T)": 43.4}, "agreement": "The 5 values agree on its sign. They span 8 kJ/mol, or 21% of ωB97M-V's.", "its_parts_kJ_per_mol": {"ωB97M-V electronic energy": 47.9, "spin–orbit shift": -0.5, "PBE0-D3(BJ) zero-point energy": -6.9, "heating to 298 K": 0.1}, "PBE0-D3(BJ)_entropy_at_298_K_J_per_mol_K": 138, "ωB97M-V_Gibbs_energy_at_1_bar_kJ_per_mol": {"298 K": -1, "500 K": -30, "700 K": -58}, "D3(BJ)_dispersion's_part_of_PBE0's_value_kJ_per_mol": 17.5}, "the_broken_bond_in_PBE0-D3(BJ)": {"ligand": "PH3", "distances_Å": {"W–P": 2.862}, "bond_order": 0.27, "relaxed_force_constant_N_per_m": 43, "ligand's_intrinsic_charge_e": 0.15, "ligand's_Bader_charge_e": 0.12, "electronic_energy_to_part_the_unrelaxed_fragments_kJ_per_mol": 72, "their_relaxation_afterwards_kJ_per_mol": {"the rest": -13, "the ligand": -5}}, "ceilings_on_the_rate": {"method": "A rough ceiling, as no path was searched: the equilibrium constant, times the rate at which the two products would rejoin if every collision of hard spheres 5 Å across did so, and at most kT/h. A barrier to rejoining, a change of spin or the need to line up makes the real rate lower, perhaps by powers of ten. It's the forward rate alone, in the high-pressure limit, so a small molecule at a reactor's pressure can be far slower, and a surface far faster. The rates aren't checked against measurements, and an error of 10 kJ/mol changes one 8-fold at 300 °C. The methods share their entropies, whose error can be tenfold too, and isn't in the spread.", "200 °C": {"log10_of_the_rate_per_s": {"ωB97M-V": 12.7, "PBE0-D3(BJ)": 12.0, "r²SCAN-D4": 12.9, "ωB97M(2)": 12.0, "CCSD(T)": 12.4}, "spread_across_methods_in_powers_of_ten": 0.9, "in_ωB97M-V": {"set_by": "the products' parting", "ΔH_kJ_per_mol": 38, "log10_of_the_prefactor_of_exp(−ΔH/RT)_per_s": 16.9}}, "300 °C": {"log10_of_the_rate_per_s": {"ωB97M-V": 13.1, "PBE0-D3(BJ)": 12.9, "r²SCAN-D4": 13.1, "ωB97M(2)": 12.9, "CCSD(T)": 13.1}, "spread_across_methods_in_powers_of_ten": 0.2, "at the cap that kT/h sets": ["ωB97M-V", "r²SCAN-D4", "CCSD(T)"]}, "400 °C": "In every method it's at the cap that kT/h sets, 10^13.1 per s, so the energies don't limit it."}, "species": [{"species": "WOCl4(PH3)", "name": "tetrachlorooxo(phosphine)tungsten", "formula": "H3Cl4OPW", "spin": "singlet", "starts_relaxed": {"by the learned potential": 32, "by DFT, until clearly higher": 3}, "in_PBE0-D3(BJ)": {"bonds_to_the_centre": [{"ligand": "O", "count": 1, "distances_Å": {"W–O": 1.671}, "bond_order": 1.95, "relaxed_force_constant_N_per_m": 961, "ligand's_intrinsic_charge_e": -0.4}, {"ligand": "Cl", "count": 4, "distances_Å": {"W–Cl": 2.298}, "bond_order": 0.85, "relaxed_force_constant_N_per_m": 217, "ligand's_intrinsic_charge_e": -0.3}, {"ligand": "PH3", "count": 1, "distances_Å": {"W–P": 2.862}, "bond_order": 0.27, "relaxed_force_constant_N_per_m": 43, "ligand's_intrinsic_charge_e": 0.15}], "angles_degrees": {"Cl–W–Cl": [88, 160, 161], "Cl–W–O": [100], "Cl–W–P": [78, 80, 82], "O–W–P": [177]}, "centre's_charge_e": {"intrinsic": 1.49, "Bader": 2.67}, "dipole_moment_D": 3.85, "highest_filled_level_eV": -8.54, "orbital_gap_eV": 4.0, "zero_point_energy_kJ_per_mol": 93.0, "entropy_at_298_K_J_per_mol_K": 456, "strongest_harmonic_infrared_bands_[cm⁻¹,km/mol]": [[247, 28], [368, 290], [981, 117], [1071, 122], [2459, 22]], "atoms_Å": "W 0.000 0.000 0.000; O 0.391 -1.342 -0.915; Cl -1.545 -0.918 1.433; Cl 1.570 -0.204 1.672; Cl 1.372 1.560 -1.004; Cl -1.747 0.830 -1.249; P -0.578 2.364 1.506; H -1.097 3.475 0.811; H 0.500 3.004 2.149; H -1.487 2.349 2.584"}}, {"species": "WOCl4", "name": "tetrachlorooxotungsten", "formula": "Cl4OW", "spin": "singlet", "starts_relaxed": {"by the learned potential": 16, "by DFT, until clearly higher": 3}, "in_PBE0-D3(BJ)": {"bonds_to_the_centre": [{"ligand": "O", "count": 1, "distances_Å": {"W–O": 1.662}, "bond_order": 1.98, "relaxed_force_constant_N_per_m": 1019, "ligand's_intrinsic_charge_e": -0.4}, {"ligand": "Cl", "count": 4, "distances_Å": {"W–Cl": 2.281}, "bond_order": 0.89, "relaxed_force_constant_N_per_m": 235, "ligand's_intrinsic_charge_e": -0.28}], "angles_degrees": {"Cl–W–Cl": [87, 152], "Cl–W–O": [104]}, "centre's_charge_e": {"intrinsic": 1.54, "Bader": 2.67}, "dipole_moment_D": 0.58, "highest_filled_level_eV": -8.94, "orbital_gap_eV": 4.01, "zero_point_energy_kJ_per_mol": 23.2, "entropy_at_298_K_J_per_mol_K": 383, "strongest_harmonic_infrared_bands_[cm⁻¹,km/mol]": [[154, 31], [264, 3], [391, 299], [411, 6], [1092, 89]], "atoms_Å": "W 0.000 0.000 0.000; O -0.677 -0.722 1.335; Cl -1.793 0.533 -1.306; Cl 0.365 -1.734 -1.436; Cl 2.242 -0.050 0.422; Cl 0.086 2.213 0.551"}}, {"species": "PH3", "name": "phosphine", "formula": "H3P", "smiles": "P", "spin": "singlet"}], "run_times": ["search over shapes, conformers and spins, with the learned potential OrbMol-v2, 3 runs (4 to 10 atoms): 8 to 103 s each on 4 vCPUs (AMD EPYC, Intel Xeon).", "PBE0-D3(BJ) relaxations and vibrations, in the DFT code (10 atoms): 655 s on 8 vCPUs (AMD EPYC).", "single points in four functionals, with PBE0's charges and bond orders, in the DFT code (10 atoms): 115 s on 8 vCPUs (AMD EPYC).", "PBE0-D3(BJ) relaxations and vibrations, in the DFT code, 2 runs (4 to 6 atoms): 8 to 598 s each on 4 vCPUs (AMD EPYC).", "single points in four functionals, with PBE0's charges and bond orders, in the DFT code, 2 runs (4 to 6 atoms): 8 to 90 s each on 4 vCPUs (AMD EPYC).", "PBE0 single points without and with spin–orbit coupling, in the DFT code, 3 runs (4 to 10 atoms): 3 to 28 s each on 4 vCPUs (AMD EPYC).", "CCSD(T) in a triple-zeta basis, and MP2 in a quadruple-zeta one, in the DFT code, 2 runs (6 to 10 atoms): 43 to 357 s each on 16 vCPUs (AMD EPYC).", "CCSD(T) in a triple-zeta basis, and MP2 in a quadruple-zeta one, in the DFT code (4 atoms): 4 s on 4 vCPUs (AMD EPYC).", "PBE0-D3(BJ) single points of the two unrelaxed fragments, in the DFT code (6 atoms): 23 s on 4 vCPUs (AMD EPYC)."]}